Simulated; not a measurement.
{"series": "RuCl2(CO)3* + Si* → RuCl(CO)3* + SiCl*, on the clean faces of conductors", "what_changes": "the face", "about": "These values are gathered from the members' own records, and the series may have further members that aren't given here. A pair of members is compared in the methods that have both. The methods disagree on it if two put it in opposite orders, each by more than any stated margin, and it's otherwise too close to tell if one is within that margin. Signs are counted likewise. A percentage is null where the mean size is within the margin. Agreement between methods doesn't show that they're right.", "quantities": [{"quantity": "the reaction's energy, in eV", "methods_and_checks": ["Plane-wave PAW DFT. rev-vdW-DF2 made the structures and vibrations, from starts that learned potentials proposed, and r²SCAN+rVV10, optB88-vdW and RPBE are single points on those structures. optB88-vdW is close kin to rev-vdW-DF2, so their agreement shows little, and RPBE has no dispersion, so it binds large fragments too weakly. A star marks what is adsorbed. Each fragment is alone in its cell on a clean face, where a film that grows is crowded and rough. Energies are electronic, with no zero-point energy unless they say so. Against 9 binding energies of H, O and small molecules on Ru, Rh and Ir, derived from measurements, the mean absolute error was 0.33 eV (29% of the mean size) in rev-vdW-DF2, 0.49 (43%) in r²SCAN+rVV10, 0.33 (29%) in optB88-vdW and 0.29 (25%) in RPBE. In rev-vdW-DF2, all of them were too strong. RPBE's error is mostly that of NH₃ and two alkanes, which it binds too weakly or not at all. In rev-vdW-DF2, 7 differences between them of over 0.2 eV (0.61 on average) were 25% off, and 100% had the right sign. So rev-vdW-DF2 missed our pass mark (0.2 eV and 25%, with differences under 50% off and 85% right in sign). Trends between faces are barely tested. No measured case had a halogen, a precursor or a large ligand, or was on Mo or a compound. In all 26 whole reactions that were checked against tabulated enthalpies (of metal halides, carbonyls and RuO₄), all four methods put the way from the gaseous precursor to the film too far uphill, by a mean 1.6 to 1.9 eV a molecule (47% to 57% of the mean size). Their spread doesn't show this error, and how it's shared among the steps is unknown."], "members": [{"member": "CsCl-type RuSi(110)", "rev-vdW-DF2": -0.87, "r²SCAN+rVV10": -1.03, "optB88-vdW": -0.86, "RPBE": -1.24}, {"member": "Ru(0001)", "note": "RuCl(CO)3* has a ligand that touches its Ru only by another atom than the usual C, which is 2.65 Å away.", "rev-vdW-DF2": -0.53, "r²SCAN+rVV10": -0.61, "optB88-vdW": -0.48, "RPBE": -0.7}], "agreement": {"margin": 0.05, "all methods but RPBE": {"on_each_member's_sign": {"agree": 2, "disagree": 0}, "on_each_pair's_order": {"agree": 1, "disagree": 0}}, "all methods": {"on_each_member's_sign": {"agree": 2, "disagree": 0}, "on_each_pair's_order": {"agree": 1, "disagree": 0}}, "r²SCAN+rVV10 against rev-vdW-DF2": {"on_each_member's_sign": {"agree": 2, "disagree": 0}, "on_each_pair's_order": {"agree": 1, "disagree": 0}, "mean_difference": -0.12, "mean_absolute_difference_as_percent_of_the_mean_size": 17.1, "mean_absolute_difference_in_changes_between_members_as_percent_of_their_mean_size": 23.5}, "optB88-vdW against rev-vdW-DF2": {"on_each_member's_sign": {"agree": 2, "disagree": 0}, "on_each_pair's_order": {"agree": 1, "disagree": 0}, "mean_difference": 0.03, "mean_absolute_difference_as_percent_of_the_mean_size": 4.3, "mean_absolute_difference_in_changes_between_members_as_percent_of_their_mean_size": 11.8}, "RPBE against rev-vdW-DF2": {"on_each_member's_sign": {"agree": 2, "disagree": 0}, "on_each_pair's_order": {"agree": 1, "disagree": 0}, "mean_difference": -0.27, "mean_absolute_difference_as_percent_of_the_mean_size": 38.6, "mean_absolute_difference_in_changes_between_members_as_percent_of_their_mean_size": 58.8}}}, {"quantity": "the barrier, as the rise from the reactants to the highest of them, the top and the products, in eV", "methods_and_checks": ["Plane-wave PAW DFT. rev-vdW-DF2 made the structures and vibrations, from starts that learned potentials proposed, and r²SCAN+rVV10, optB88-vdW and RPBE are single points on those structures. optB88-vdW is close kin to rev-vdW-DF2, so their agreement shows little, and RPBE has no dispersion, so it binds large fragments too weakly. A star marks what is adsorbed. Each fragment is alone in its cell on a clean face, where a film that grows is crowded and rough. Energies are electronic, with no zero-point energy unless they say so. Against 15 barriers of small molecules on Ru, Rh, Ir and NiAl, derived from measurements (three are those of functionals that match molecular beams, one of them RPBE), the mean absolute error was 0.41 eV (46% of the mean size) in rev-vdW-DF2, 0.50 (55%) in r²SCAN+rVV10, 0.35 (39%) in optB88-vdW and 0.16 (18%) in RPBE. On average rev-vdW-DF2 put the 7 from the gas 0.56 eV (77%) too low, the 5 splittings on the surface 0.29 eV (31%) too low and the 3 recombinations 0.28 eV (22%) too high. In rev-vdW-DF2, 29 differences between them of over 0.2 eV (0.87 on average) were 58% off, and 86% had the right sign. So rev-vdW-DF2 missed our pass mark (0.2 eV and 25%, with differences under 50% off and 85% right in sign). RPBE met it. Trends between faces are barely tested. No measured case had a halogen, a precursor or a large ligand, or was on Mo or a silicide. In all 26 whole reactions that were checked against tabulated enthalpies (of metal halides, carbonyls and RuO₄), all four methods put the way from the gaseous precursor to the film too far uphill, by a mean 1.6 to 1.9 eV a molecule (47% to 57% of the mean size). Their spread doesn't show this error, and how it's shared among the steps is unknown."], "members": [{"member": "CsCl-type RuSi(110)", "rev-vdW-DF2": 0.4, "r²SCAN+rVV10": 0.46, "optB88-vdW": 0.37, "RPBE": 0.41}, {"member": "Ru(0001)", "note": "On the lowest proposed path DFT couldn't converge this step's saddle, so the barrier is only an estimate, which may be too high or too low. Further bonds part past its top. RuCl(CO)3* has a ligand that touches its Ru only by another atom than the usual C, which is 2.65 Å away.", "rev-vdW-DF2": 0.56, "r²SCAN+rVV10": 0.51, "optB88-vdW": 0.61, "RPBE": 0.65}], "agreement": {"margin": 0.05, "all methods but RPBE": {"on_each_member's_sign": {"agree": 2, "disagree": 0}, "on_each_pair's_order": {"agree": 0, "disagree": 0, "too_close_to_tell": 1}}, "all methods": {"on_each_member's_sign": {"agree": 2, "disagree": 0}, "on_each_pair's_order": {"agree": 0, "disagree": 0, "too_close_to_tell": 1}}, "r²SCAN+rVV10 against rev-vdW-DF2": {"on_each_member's_sign": {"agree": 2, "disagree": 0}, "on_each_pair's_order": {"agree": 0, "disagree": 0, "too_close_to_tell": 1}, "mean_difference": 0.005, "mean_absolute_difference_as_percent_of_the_mean_size": 11.5, "mean_absolute_difference_in_changes_between_members_as_percent_of_their_mean_size": 68.8}, "optB88-vdW against rev-vdW-DF2": {"on_each_member's_sign": {"agree": 2, "disagree": 0}, "on_each_pair's_order": {"agree": 1, "disagree": 0}, "mean_difference": 0.01, "mean_absolute_difference_as_percent_of_the_mean_size": 8.3, "mean_absolute_difference_in_changes_between_members_as_percent_of_their_mean_size": 50.0}, "RPBE against rev-vdW-DF2": {"on_each_member's_sign": {"agree": 2, "disagree": 0}, "on_each_pair's_order": {"agree": 1, "disagree": 0}, "mean_difference": 0.05, "mean_absolute_difference_as_percent_of_the_mean_size": 10.4, "mean_absolute_difference_in_changes_between_members_as_percent_of_their_mean_size": 50.0}}}]}